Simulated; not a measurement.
{"formula": "Ga2V3O8", "space_group": "C2/c", "property": "magnetic ordering temperature, exchange couplings and magnons", "method": {"name": "r²SCAN+U (U = 1 eV on V) fit to collinear orders' energies, with a classical Monte Carlo", "program": "The DFT code and UppASD 6.0.2", "known_error": "On oxides and fluorides with a U it was mostly too low, and came within a quarter of the measured ordering temperature for 7 of 9 in our first test but only 1 of 11 in a second, where it gave 0.1 to 2 times the measured one, and it was far too high for a ferromagnetic iodide."}, "notes": ["These values belong to the calculated collinear order, which may well not be the real one, and another order would have others.", "The couplings are from the energies of collinear orders, with the relaxed crystal held. 23 runs were made, in cells of up to 52 atoms. The k-meshes have 36 to 60 points.", "The model leaves out anisotropy, which can hold a collinear order against a small gain.", "The Curie–Weiss temperature is much rougher than an ordering temperature, and can have the wrong sign where couplings compete.", "A coupling's neighbours are the number of such pairs that an atom of its first site has, on average.", "With a U the couplings and magnons may still be too strong. Classical spins order too low, which can hide that in the temperature.", "An element's sites are numbered as they come in the structure.", "The remaining notes are on the crystal's structure and ground state.", "In our tests on oxides, the gap in r²SCAN with a U missed measured ones by 0.5 eV on average, and was about as often too wide as too narrow.", "r²SCAN+U can choose the wrong magnetic order, or give one to a crystal that really has none.", "With a U, an order of the d orbitals can distort a crystal far more than it really does."], "caution": "Some of these results are doubtful; see the notes after them.", "structure": {"cell": {"a": 5.902, "b": 11.497, "c": 8.255, "beta": 90.3}, "sites": [["Ga", "8f", 0.2472, 0.129, 0.3867], ["V", "4c", 0.25, 0.25, 0], ["V", "4e", 0, 0.3897, 0.25], ["V", "4e", 0, 0.8833, 0.25], ["O", "8f", 0.002, 0.3659, 0.4753], ["O", "8f", 0.0062, 0.1333, 0.9864], ["O", "8f", 0.24, 0.4974, 0.2397], ["O", "8f", 0.2488, 0.2582, 0.2464]], "relaxed_in": "r²SCAN+U (U = 1 eV on V)", "starting_structure": "a calculated one from the Alexandria database"}, "values": {"curie_temperature_K": null, "mean_field_temperature_K": null, "curie_weiss_temperature_K": -84, "model_keeps_the_order": false, "magnon_bandwidth_meV": null, "mean_spins_with_what_they_induce_μB": {"V1": 2.0, "V2": 1.0, "V3": 2.0}, "chief_couplings": [{"pair": "V2–V3", "distance_Å": 2.95, "neighbours": 2, "spins": "opposed", "J_meV": -16.3}, {"pair": "V2–V3", "distance_Å": 5.19, "neighbours": 2, "spins": "opposed", "J_meV": 1.2}, {"pair": "V2–V3", "distance_Å": 5.68, "neighbours": 1, "spins": "opposed", "J_meV": -0.9}, {"pair": "V2–V3", "distance_Å": 5.69, "neighbours": 2, "spins": "opposed", "J_meV": 0.29}, {"pair": "V2–V3", "distance_Å": 5.72, "neighbours": 2, "spins": "opposed", "J_meV": 0.38}, {"pair": "V1–V3", "distance_Å": 2.96, "neighbours": 2, "spins": "opposed", "J_meV": -6.5}, {"pair": "V1–V2", "distance_Å": 3.01, "neighbours": 2, "spins": "parallel", "J_meV": 5.7}, {"pair": "V1–V2", "distance_Å": 4.85, "neighbours": 2, "spins": "parallel", "J_meV": -0.4}, {"pair": "V1–V2", "distance_Å": 5.13, "neighbours": 2, "spins": "parallel", "J_meV": 0.48}, {"pair": "V1–V1", "distance_Å": 5.06, "neighbours": 2, "spins": "parallel", "J_meV": -0.8}, {"pair": "V1–V1", "distance_Å": 5.09, "neighbours": 2, "spins": "parallel", "J_meV": -1.5}]}, "ground_state": {"method": "r²SCAN+U", "program": "dft", "energy_above_hull_meV_per_atom": 27, "magnetic_order": "ferrimagnetic", "kind_of_order_is_decided_in_this_method": false}, "notes_on_the_results": {"notes": ["They are fitted to E = −Σ J e·e over pairs of unit vectors, so a positive J favours parallel spins. There are 16 couplings, out to 5.8 Å, which take in those of longer bonds. Of the couplings, 5 are too small to tell from none, and taken as none. The fit misses the energies by 0.27 meV per spin, where those energies span 30 meV per spin.", "All of one atom's couplings add up to: V1 +19.9, V2 +41.4, V3 +42.9 meV. In such a sum each counts as positive where it favours this order. In the model, parallel spins lie 29 meV per spin above this order, with the structure held.", "Cooled in UppASD, the model ends in another collinear order, 0.83 meV per spin below this order. That gain is 4.6% of the cooled state's energy. In that state the V1–V2 pairs at 4.85 Å that are parallel in this order have a mean cosine of −1.00, and the V2–V3 pairs at 5.68 Å that are opposed in this order have a mean cosine of +1.00.", "In a classical Monte Carlo (UppASD) the cooled state orders at 58 K, against 149 K in mean field. Since that state isn't the collinear order that was calculated, neither of its temperatures is given as a value. In a ferrimagnet the Curie–Weiss temperature describes only the susceptibility far above the transition, and says little about the transition itself.", "With the same couplings, quantum spins that all had one S would have mean-field and Curie–Weiss temperatures (S + 1)/S times as large as these classical ones. But the model's moments differ in size, and if the real spins do too, no such factor holds.", "The remaining notes are on the crystal's structure and ground state.", "The crystal's relaxation began in space group Cmce with 26 atoms in the primitive cell, and didn't keep that symmetry.", "The magnetic order is undecided, since the lowest states are too close to rank with confidence.", "The gap depends on the order: in r²SCAN+U and on the same k-points, another state, with opposed spins and no net moment, has a gap that is 0.11 eV wider.", "Against the structure on which the magnetic orders were first compared, the lowest one's relaxation shifts atoms by up to 0.07 Å."]}, "run_times": {"this_property": ["r²SCAN+U single point, 23 runs (spin-polarised): from 14 s (26 atoms, 60 k-points) to 75 s (52 atoms, 45 k-points) on 16 vCPUs (AMD EPYC), summing to 15 min.", "UppASD, classical Heisenberg Monte Carlo temperature scan with the model's ground state (6 spins and 38 couplings per cell, supercells of some thousands of spins): 20 s on 16 vCPUs (AMD EPYC).", "Together these used 4.0 vCPU-hours."]}}